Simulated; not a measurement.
{"formula": "BaIr2B2", "space_group": "I4/mmm", "property": "surface energy and work function", "of": {"face": "(0 0 1)", "termination": "half a plane of Ba, with B at 2.10 Å beneath it as cut"}, "method": {"name": "r²SCAN on a slab", "program": "dft", "known_error": "In our r²SCAN tests, work functions were 0.2 eV too low on average and up to 0.7 (37 faces of 16 crystals), and five elements' mean surface energies within 21% of measurement; compounds' are untested."}, "notes": ["Those differ slightly, which adds to the error of any difference between the runs, and can by itself fail a check.", "The surface stress is rough: in our test on one face of a metal, it went from 0.8 to 1.9 N/m with the mesh and the thickness.", "The cut leaves half of one plane on each side, and a face that ends in a whole plane can have very different values.", "The cut breaks 25.8 Ba–B (3.48 Å), 25.8 Ba–Ir (3.48 Å) and 12.9 Ba–Ba (3.94 Å) bonds per nm², besides 6.5 Ba–B (3.64 Å) contacts, for the two new faces together.", "The slab is bare and stoichiometric. A learned potential (PET-OMat) chose its cut and starting positions, from which r²SCAN relaxed it. A reconstruction may have been missed, and no other thickness was tried.", "The values leave out spin–orbit coupling."], "structure": {"cell": {"a": 3.936, "c": 11.466}, "sites": [["Ba", "2a", 0, 0, 0], ["Ir", "4d", 0, 0.5, 0.25], ["B", "4e", 0, 0, 0.3174]], "relaxed_in": "r²SCAN", "starting_structure": "a calculated one from the Materials Project", "slab": {"atoms": 30, "thickness_A": 17.2, "surface_cell": {"a": 5.57, "b": 5.57, "gamma": 90.0}}}, "values": {"surface_energy_J_per_m2": 0.89, "work_function_eV": 2.16, "tensile_surface_stress_averaged_over_directions_N_per_m": 0.5, "outer_atoms_move_out_from_slab_middle_A": {"Ba": -0.27}}, "ground_state": {"method": "r²SCAN", "program": "dft", "energy_above_hull_meV_per_atom": 0, "magnetic_order": "none"}, "run_times": {"this_property": ["The learned potential PET-OMat, first guess at the structure, which DFT may not use (5 atoms): 11 s on 4 vCPUs (AMD EPYC).", "The learned potential PET-OMat, screening and relaxations of candidate slabs, 3 runs (at most 112 atoms): from 33 s (1 face) to 2.4 min (12 faces) on 16 vCPUs, summing to 3.5 min.", "r²SCAN relaxation in a fixed cell, 4 runs (cell with vacuum): from 32 s (30 atoms, 49 k-points, 5 steps) to 2.6 min (60 atoms, 25 k-points, 7 steps) on 16 vCPUs (AMD EPYC), summing to 4.9 min.", "r²SCAN single point (30 atoms, 100 k-points, cell with vacuum): 69 s on 16 vCPUs (AMD EPYC).", "r²SCAN single point, 5 runs: from 18 s (10 atoms, 1,200 k-points) to 2.5 min (60 atoms, 49 k-points, cell with vacuum) on 16 vCPUs (AMD EPYC), summing to 5.1 min.", "r²SCAN single point, 2 runs (5 atoms): 73 s (3,528 k-points) and 87 s (2,352 k-points) on 4 vCPUs (AMD EPYC).", "Together these used 4.1 vCPU-hours.", "These runs were for 4 cuts of its faces together."]}}